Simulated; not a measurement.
{"formula": "SrIrAl11", "space_group": "C2/m", "property": "plasma frequency and Fermi velocity", "method": {"name": "r²SCAN", "program": "The DFT code and BoltzTraP2 26.3.1", "known_error": "In our tests on 28 metals, its plasma frequencies missed the measured ones by 13% in the median and were mostly too high, most of all in the magnets Fe and FeSn, at 1.7 and 2.6 times the measured."}, "notes": ["BoltzTraP2 interpolated the bands from 5863 irreducible k-points. The sums over the Fermi surface are at 300 K, without spin–orbit coupling. The plasma frequency is Drude's, unscreened. All electrons are taken to have one mean free path λ, which isn't calculated. Correlations that make electrons heavier are left out."], "values": {"plasma_frequency_eV": 5.61, "rms_fermi_velocity_1e5_m_per_s": 7.9, "resistivity_times_mean_free_path_1e-16_ohm_m2": 13.3, "lowest_plasma_frequency_eV": 4.23, "highest_plasma_frequency_eV": 6.8, "resistivity_times_mean_free_path_along_best_axis_1e-16_ohm_m2": 9.31, "resistivity_times_mean_free_path_along_worst_axis_1e-16_ohm_m2": 20.6}, "structure": {"cell": {"a": 5.205, "b": 12.768, "c": 7.215, "beta": 110.21}, "sites": [["Sr", "2a", 0, 0, 0], ["Ir", "2d", 0, 0.5, 0.5], ["Al", "2c", 0, 0, 0.5], ["Al", "4e", 0.25, 0.25, 0], ["Al", "8j", 0.1113, 0.3887, 0.2333], ["Al", "8j", 0.182, 0.1748, 0.36]], "relaxed_in": "r²SCAN", "starting_structure": "a calculated one from the Alexandria database"}, "ground_state": {"method": "r²SCAN", "program": "dft", "energy_above_hull_meV_per_atom": 65, "magnetic_order": "none"}, "notes_on_the_results": {"notes": ["The plasma frequency is 6.80 eV at 17° from the normal to the ab plane, 5.50 at 17° from a and 4.23 along b, with a root mean square of 5.61. On their own k-mesh, these sums have 0.33 states per eV and atom at the Fermi level.", "The resistivity times λ is 9.31 × 10⁻¹⁶ Ω m² at 18° from the normal to the ab plane, 14.4 at 18° from a and 20.6 along b, with a harmonic mean of 13.3."]}, "run_times": {"this_property": ["r²SCAN single point with band energies, 13 runs (13 atoms, 240 k-points): from 8 s (bands at 114 k-points) to 28 s (bands at 1,465 k-points) on 16 vCPUs (AMD EPYC), summing to 4.0 min.", "BoltzTraP2, band interpolation and Boltzmann transport, 4 runs (13 atoms, 7 bands): from 7 s (296 irreducible k-points) to 24 s (2,051 irreducible k-points) on 4 vCPUs (AMD EPYC), summing to 54 s.", "BoltzTraP2, band interpolation and Boltzmann transport (13 atoms, 7 bands, 5,863 irreducible k-points): 97 s on 32 vCPUs (Intel Xeon).", "Together these used 2.0 vCPU-hours."]}}